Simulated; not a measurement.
{"formula": "SrPdZn", "space_group": "P-6m2", "property": "Bader charges", "method": {"name": "r²SCAN, with Bader's analysis of the density", "program": "our DFT code", "known_error": "In our tests on over 100 crystals, our DFT code's and VASP's mean charges of an element differed by 0.01 e in the median, and by about 0.3 e at most, in perchlorates, where our DFT code's match a calculation with all the electrons."}, "notes": ["A Bader charge is not an oxidation state: in a salt it's usually smaller, and in an alloy it also counts how the atoms share the space.", "Our own script averages the atoms' charges, and gives any maximum of the density on a bond between two like atoms of a non-metal or metalloid to those atoms.", "Electrons between the atoms, as in an electride, count as an atom's unless the density has a maximum there."], "structure": {"cell": {"a": 4.378, "c": 4.338}, "sites": [["Sr", "1a", 0, 0, 0], ["Pd", "1d", "1/3", "2/3", 0.5], ["Zn", "1f", "2/3", "1/3", 0.5]], "relaxed_in": "r²SCAN", "starting_structure": "a calculated one from the Alexandria database"}, "values": {"mean_charges_e": {"Sr": 1.38, "Pd": -1.17, "Zn": -0.21}, "mean_basin_volumes_Å3": {"Sr": 20.0, "Pd": 30.0, "Zn": 22.0}}, "ground_state": {"method": "r²SCAN", "program": "our DFT code", "energy_above_hull_meV_per_atom": 7, "magnetic_order": "none"}, "notes_on_the_results": {"notes": ["The remaining notes are on the crystal's structure and ground state.", "The crystal lies 7 meV per atom above another structure of this formula, one from Alexandria in space group P6_3/mmc."]}, "run_times": {"this_property": ["Our DFT code, r²SCAN single point with Bader charges (3 atoms, 3,600 k-points): 27 s on 4 vCPUs (Intel Xeon)."]}}